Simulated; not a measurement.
{"formula": "Si3N4", "space_group": "P31c", "property": "a dopant's or impurity's charge states, levels and formation energy", "of": {"defect": "Ta on Si's site", "site": ["Si", "6c", 0.082, 0.5124, 0]}, "series": ["Guests on Si's site in Si3N4 (P31c)", "Ta on Si's site in different crystals"], "results": {"r²SCAN": {"method": {"name": "r²SCAN supercell at one k-point, searched from several starting structures in PBEsol, corrected for its size, and set against HSE06's band edges, with the energies of the states that are stable or nearly so from a larger supercell of 168 atoms", "program": "VASP 6.6.1 for the supercells and the alignment of the band edges, and our DFT code for the host's permittivities, gap in HSE06 and competing phases, with our own scripts for the search, the relaxations and the size correction", "known_error": "As it's run here, against 33 measured levels of 4d and 5d metals on a site (21 in Si or Ge), this method was 0.18 eV off on average, or 14% of the gap (35% at worst), and mostly too high, where guessing mid-gap is 26% off. Any that it didn't find in the gap (5) count as at its edge. That passed our mark. As it's run here, 16 levels of single donors were 0.12 eV from measured ones on average, or 39% of their mean depth. It gave no value for 4 more, which may be the harder ones. The tests of the method as it's run here weren't blind: the calculation, and our rules for which values count, were refined after results on those cases had been seen, though nothing was fitted to them. With earlier builds and no larger supercell, a blind test missed our pass mark on 20 donors, whose depths were 0.15 eV from measured ones on average (75% of the mean depth). Formation energies were checked only for 8 interstitial 3d metals in Si, and were 0.43 eV (16%) from measured ones on average, and mostly too low.", "formation_energies": "They are VASP's, all lowered by 0.09 eV, which is our DFT code's difference from it on single points at a charge of +1, each with its own elements. That is because VASP's PAW files here are lighter."}, "values": {"host_band_gap_in_HSE06_eV": 6.13, "stable_charges": [1, 0, -1, -3, -4], "further_charges_may_be_stable": true, "transition_levels": [{"charges": "+1/0", "above_valence_band_eV": 3.59, "below_conduction_band_eV": 2.54}, {"charges": "0/-1", "above_valence_band_eV": 4.57, "below_conduction_band_eV": 1.56}, {"charges": "-1/-3", "above_valence_band_eV": 5.4, "below_conduction_band_eV": 0.73}, {"charges": "-3/-4", "above_valence_band_eV": 5.96, "below_conduction_band_eV": 0.17}], "formation_energy_with_fermi_level_at_valence_band_top_eV": {"+1": -0.73, "0": 2.87, "-1": 7.44, "-2": 12.9, "-3": 18.24, "-4": 24.2, "-5": 30.73}, "formation_energy_with_fermi_level_in_mid_gap_eV": 2.34, "growth_for_these_energies": {"favours_the_defect": "most", "chemical_potentials_from_elements_at_0_K_eV": {"Ta": -1.67, "Si": -1.6}, "in_equilibrium_with": ["N₂ gas at 1000 K and 1 bar", "solid TaN from the Materials Project"]}, "unpaired_electrons": {"+1": 0, "0": 1, "-1": 2, "-3": 0, "-4": 1}}, "bader_charges": {"method": "Bader's partition of r²SCAN's density in our DFT code, on VASP's structures and spins, in units of e. They are usually much smaller than formal charges.", "by_the_cell's_charge": {"+1": {"guest": 2.63, "atom_that_it_replaces": 3.21, "nearest_neighbours": [{"element": "N", "count": 4, "mean_charge": -2.1, "in_the_perfect_crystal": -2.41}]}, "0": {"guest": 2.29, "atom_that_it_replaces": 3.21, "nearest_neighbours": [{"element": "N", "count": 4, "mean_charge": -2.19, "in_the_perfect_crystal": -2.41}]}, "−1": {"guest": 1.93, "atom_that_it_replaces": 3.21, "nearest_neighbours": [{"element": "N", "count": 4, "mean_charge": -2.26, "in_the_perfect_crystal": -2.41}]}, "−3": {"guest": 1.64, "atom_that_it_replaces": 3.21, "nearest_neighbours": [{"element": "N", "count": 4, "mean_charge": -2.27, "in_the_perfect_crystal": -2.41}]}, "−4": {"guest": 1.84, "atom_that_it_replaces": 3.21, "nearest_neighbours": [{"element": "N", "count": 4, "mean_charge": -2.23, "in_the_perfect_crystal": -2.41}]}}}, "second_code": {"method": "Our DFT code repeated the stable states in r²SCAN as single points on VASP's structures and spins, with its own PAW files and its own energies of the elements. It then searched each for a lower electronic state, with the spin free and the atoms held. The structures, the band edges, any change in a larger supercell and any hydrogen-like estimate are taken from the first calculation, so those aren't checked.", "levels_above_valence_band": {"(+1/0)": {"VASP_eV": 3.59, "dft_eV": 3.61, "difference_as_percent_of_the_gap": 0.2}, "(0/−1)": {"VASP_eV": 4.57, "dft_eV": 4.56, "difference_as_percent_of_the_gap": -0.2}, "(−1/−3)": {"VASP_eV": 5.4, "dft_eV": 5.38, "difference_as_percent_of_the_gap": -0.3}, "(−3/−4)": {"VASP_eV": 5.96, "dft_eV": 5.92, "difference_as_percent_of_the_gap": -0.6}}, "formation_energy_from_the_elements_in_mid_gap": {"VASP_eV": 2.36, "dft_eV": 2.27, "difference_as_percent": -3.9}, "search_by_charge": {"+1": "It found no state more than 0.05 eV lower.", "0": "It found no state more than 0.05 eV lower.", "−1": "It found no state more than 0.05 eV lower.", "−3": "It found no state more than 0.05 eV lower.", "−4": "It found no state more than 0.05 eV lower."}}, "g0w0": {"method": "Our DFT code ran G₀W₀ from r²SCAN, without spin–orbit coupling, on the host's own cell, with a k-mesh of 3×2×2, and on the defect's closed shells, with the supercell's 84 sites and one k-point. A closed shell's quasiparticle gives the level with the atoms held, and our own code corrects that for the cell's size, taking its charge as a point. VASP's energy of the relaxation that follows is added where an electron leaves, and subtracted where one arrives. A level that takes several electrons at once is the mean of its steps. These levels weren't converged in the cell's size or checked against measurements, and a d or f level can depend strongly on the functional from which G₀W₀ starts.", "host's_gap_eV": 6.94, "levels": {"(+1/0)": {"r²SCAN's_level_as_percent_of_HSE06's_gap": 59, "G₀W₀'s_level_above_its_valence_band_eV": 3.79, "as_percent_of_its_gap": 55, "steps": [{"from_charge": 1, "to_charge": 0, "G₀W₀'s_level_with_the_atoms_held_eV": 4.41, "r²SCAN's_relaxation_energy_eV": 0.59, "change_in_a_larger_supercell_eV": -0.03}]}, "(−3/−4)": {"r²SCAN's_level_as_percent_of_HSE06's_gap": 97, "G₀W₀'s_level_above_its_valence_band_eV": 6.3, "as_percent_of_its_gap": 91, "steps": [{"from_charge": -3, "to_charge": -4, "G₀W₀'s_level_with_the_atoms_held_eV": 7.46, "r²SCAN's_relaxation_energy_eV": 1.13, "change_in_a_larger_supercell_eV": -0.03}]}}}}, "HSE06": {"method": {"name": "HSE06 supercell at one k-point, with the atoms relaxed from where r²SCAN left them after a search in PBEsol, and corrected for its size, with r²SCAN's changes of energy in a larger supercell of 168 atoms", "program": "Our DFT code, after the semilocal runs in VASP 6.6.1, with our own scripts for the search, the relaxations and the size correction", "known_error": "As it's run here, against 33 measured levels of 4d and 5d metals on a site (21 in Si or Ge), this method was 0.12 eV off on average, or 10% of the gap (32% at worst), and mostly too high, where guessing mid-gap is 26% off. Any that it didn't find in the gap (6) count as at its edge. That passed our mark. As it's run here, 19 levels of single donors were 0.10 eV from measured ones on average, or 32% of their mean depth. It gave no value for 1 more, which may be the harder ones. The tests of the method as it's run here weren't blind: the calculation, and our rules for which values count, were refined after results on those cases had been seen, though nothing was fitted to them. With an earlier build of VASP, no larger supercell and the atoms held, a blind test missed our pass mark on 20 donors, whose depths were 0.13 eV from measured ones on average (59% of the mean depth)."}, "values": {"host_band_gap_eV": 6.13, "stable_charges": [1, 0, -1, -3, -4], "transition_levels": [{"charges": "+1/0", "above_valence_band_eV": 3.45, "below_conduction_band_eV": 2.69}, {"charges": "0/-1", "above_valence_band_eV": 4.46, "below_conduction_band_eV": 1.67}, {"charges": "-1/-3", "above_valence_band_eV": 5.31, "below_conduction_band_eV": 0.82}, {"charges": "-3/-4", "above_valence_band_eV": 5.82, "below_conduction_band_eV": 0.31}], "capture_of_a_carrier": {"charge_before": 0, "captures": "hole", "zero_phonon_line_eV": 3.45, "relaxation_energy_eV": 0.67, "mean_phonon_energy_meV": 112, "huang_rhys_factor": 5.9, "classical_barrier_to_nonradiative_capture_eV": 2.9, "emission_peak_if_radiative_eV": 2.78, "emission_width_at_300_K_eV": 0.65}}}, "DD-RSH-CAM": {"method": {"name": "DD-RSH-CAM supercell at one k-point, with the atoms relaxed from where r²SCAN left them after a search in PBEsol, and corrected for its size, with r²SCAN's changes of energy in a larger supercell of 168 atoms", "program": "Our DFT code, after the semilocal runs in VASP 6.6.1, with our own scripts for the search, the relaxations and the size correction", "known_error": "As it's run here, against 31 measured levels of 4d and 5d metals on a site (21 in Si or Ge), this method was 0.17 eV off on average, or 13% of the gap (32% at worst), and mostly too high, where guessing mid-gap is 25% off. Any that it didn't find in the gap (6) count as at its edge. That passed our mark. It gave no value for 2 more. As it's run here, 20 levels of single donors were 0.15 eV from measured ones on average, or 50% of their mean depth, and mostly too deep. The tests of the method as it's run here weren't blind: the calculation, and our rules for which values count, were refined after results on those cases had been seen, though nothing was fitted to them. With an earlier build of VASP, no larger supercell and the atoms held, a blind test missed our pass mark on 17 donors, whose depths were 0.19 eV from measured ones on average (79% of the mean depth)."}, "values": {"host_band_gap_eV": 7.26, "stable_charges": [1, 0, -1, -3, -4, -5], "transition_levels": [{"charges": "+1/0", "above_valence_band_eV": 4.02, "below_conduction_band_eV": 3.24}, {"charges": "0/-1", "above_valence_band_eV": 5.09, "below_conduction_band_eV": 2.17}, {"charges": "-1/-3", "above_valence_band_eV": 6.14, "below_conduction_band_eV": 1.12}, {"charges": "-3/-4", "above_valence_band_eV": 6.58, "below_conduction_band_eV": 0.68}, {"charges": "-4/-5", "above_valence_band_eV": 7.17, "below_conduction_band_eV": 0.09}], "capture_of_a_carrier": {"charge_before": 0, "captures": "hole", "zero_phonon_line_eV": 4.02, "relaxation_energy_eV": 0.7, "mean_phonon_energy_meV": 114, "huang_rhys_factor": 6.1, "classical_barrier_to_nonradiative_capture_eV": 3.96, "emission_peak_if_radiative_eV": 3.32, "emission_width_at_300_K_eV": 0.67}}}}, "formation_energy_from_the_elements_in_mid_gap": {"about": "The guest comes from its element at 0 K, and any atom that it replaces returns to its own, so no compound limits their chemical potentials. The Fermi level is in the middle of HSE06's gap, and each method has its own lowest charge there. The elements have r²SCAN's structures and magnetic orders in each method, but for weak moments and moves worth under 0.05 eV, and any change that r²SCAN found in a larger supercell is added in each. Unless it's noted otherwise, the r²SCAN and rev-vdW-DF2 values are VASP's, shifted by our DFT code's difference from it on single points in r²SCAN. The HSE06 value comes from the same code and supercells as its levels, with no dispersion forces. The rev-vdW-DF2 value comes from single points in VASP on r²SCAN's structures and spins, at each charge within 0.5 eV of the lowest in r²SCAN. HSE06's and rev-vdW-DF2's formation energies haven't been checked against measurements. HSE06's value rests on elemental Ta, and a hybrid is poorly suited to a metal with partly filled d bands.", "r²SCAN": {"program": "VASP, shifted towards our DFT code", "charge": 1, "energy_eV": 2.27}, "HSE06": {"program": "our DFT code", "charge": 1, "energy_eV": 2.38, "by_charge_with_fermi_level_at_valence_band_top_eV": {"+1": -0.68, "0": 2.77, "−1": 7.22, "−3": 17.85, "−4": 23.68}}, "rev-vdW-DF2": {"program": "VASP, shifted towards our DFT code", "charge": 1, "energy_eV": 2.54}, "agreement": {"on_the_sign": "they agree", "spread_eV": 0.27, "spread_as_percent_of_the_mean_size": 11}}, "explaining_quantities": {"about": "These are for the first supercell, and the charges that came out stable, except those whose energy is only an estimate. Each functional relaxes from the last one's structure, and stops once it's predicted to gain under 8 meV more (16 in r²SCAN, after its first step), so distances may be a few hundredths of an Å off its own minimum, or still the last one's. One k-point can split bonds that should be equal, by as much as 6% for a soft centre in a narrow gap, and so a splitting of that size doesn't show a real distortion. A guest's move off its site may be false too. Orbitals are Kohn–Sham ones at the supercell's one k-point, which misses the band edges, and count from that functional's own valence-band top with no correction for the cell's charge, so they aren't transition levels. The nearest atoms needn't all be bonded.", "host_band_edges_on_r²SCAN's_structure_with_the_mean_potentials_aligned": {"r²SCAN": {"valence_band_top_eV": 0.0, "conduction_band_bottom_eV": 5.33}, "HSE06": {"valence_band_top_eV": -0.71, "conduction_band_bottom_eV": 5.42}}, "host_static_permittivity_in_r²SCAN_principal_values": [7.6, 7.8, 7.8], "r²SCAN": {"moments_and_shares": "within VASP's atomic spheres", "nearest_atoms_of_the_replaced_atom_Å": {"N": [1.73, 1.74, 1.74, 1.75]}, "by_charge": {"+1": {"nearest_atoms_Å": {"N": [1.92, 1.94, 1.94, 1.94]}, "guest_off_its_site_Å": 0.11, "largest_move_of_a_host_atom_Å": 0.26, "the_cell's_moment_μB": 0, "highest_filled_orbital": {"eV": -0.18, "percent_on_the_guest": 0}, "lowest_empty_orbital": {"eV": 3.16, "percent_on_the_guest": 76}}, "0": {"nearest_atoms_Å": {"N": [1.96, 1.98, 1.99, 2.01]}, "guest_off_its_site_Å": 0.15, "largest_move_of_a_host_atom_Å": 0.31, "the_cell's_moment_μB": 1, "moment_on_the_guest_μB": 0.64, "highest_filled_orbital": {"eV": 3.03, "percent_on_the_guest": 76}, "lowest_empty_orbital": {"eV": 3.76, "percent_on_the_guest": 78}}, "-1": {"nearest_atoms_Å": {"N": [2.0, 2.01, 2.03, 2.13, 2.47]}, "guest_off_its_site_Å": 0.31, "largest_move_of_a_host_atom_Å": 0.38, "the_cell's_moment_μB": 2, "moment_on_the_guest_μB": 1.17, "highest_filled_orbital": {"eV": 3.52, "percent_on_the_guest": 79}, "lowest_empty_orbital": {"eV": 4.89, "percent_on_the_guest": 66}}, "-3": {"nearest_atoms_Å": {"N": [2.01, 2.07, 2.11, 2.2], "Si": [2.51]}, "guest_off_its_site_Å": 0.38, "largest_move_of_a_host_atom_Å": 1.13, "the_cell's_moment_μB": 0, "highest_filled_orbital": {"eV": 3.06, "percent_on_the_guest": 61}, "lowest_empty_orbital": {"eV": 4.57, "percent_on_the_guest": 72}}, "-4": {"nearest_atoms_Å": {"N": [1.98, 2.1, 2.19, 2.27]}, "guest_off_its_site_Å": 0.69, "largest_move_of_a_host_atom_Å": 1.71, "the_cell's_moment_μB": 1, "moment_on_the_guest_μB": 0.49, "highest_filled_orbital": {"eV": 3.03, "percent_on_the_guest": 69}, "lowest_empty_orbital": {"eV": 4.31, "percent_on_the_guest": 68}}}}, "HSE06": {"moments_and_shares": "Hirshfeld's and Voronoi's, in our DFT code", "nearest_atoms_of_the_replaced_atom_Å": {"N": [1.73, 1.74, 1.74, 1.75]}, "by_charge": {"+1": {"nearest_atoms_Å": {"N": [1.91, 1.92, 1.92, 1.93]}, "guest_off_its_site_Å": 0.11, "largest_move_of_a_host_atom_Å": 0.25, "the_cell's_moment_μB": 0, "highest_filled_orbital": {"eV": -0.18, "percent_on_the_guest": 0}, "lowest_empty_orbital": {"eV": 4.23, "percent_on_the_guest": 51}}, "0": {"nearest_atoms_Å": {"N": [1.94, 1.97, 1.97, 1.99]}, "guest_off_its_site_Å": 0.16, "largest_move_of_a_host_atom_Å": 0.3, "the_cell's_moment_μB": 1, "moment_on_the_guest_μB": 0.66, "highest_filled_orbital": {"eV": 3.21, "percent_on_the_guest": 55}, "lowest_empty_orbital": {"eV": 4.88, "percent_on_the_guest": 50}}, "-1": {"nearest_atoms_Å": {"N": [1.98, 2.0, 2.01, 2.12, 2.44]}, "guest_off_its_site_Å": 0.31, "largest_move_of_a_host_atom_Å": 0.36, "the_cell's_moment_μB": 2, "moment_on_the_guest_μB": 1.25, "highest_filled_orbital": {"eV": 3.75, "percent_on_the_guest": 55}, "lowest_empty_orbital": {"eV": 5.89, "percent_on_the_guest": 31}}, "-3": {"nearest_atoms_Å": {"N": [1.99, 2.06, 2.09, 2.21]}, "guest_off_its_site_Å": 0.37, "largest_move_of_a_host_atom_Å": 1.12, "the_cell's_moment_μB": 0, "highest_filled_orbital": {"eV": 3.36, "percent_on_the_guest": 40}, "lowest_empty_orbital": {"eV": 5.58, "percent_on_the_guest": 42}}, "-4": {"nearest_atoms_Å": {"N": [1.97, 2.08, 2.16, 2.25]}, "guest_off_its_site_Å": 0.68, "largest_move_of_a_host_atom_Å": 1.7, "the_cell's_moment_μB": 1, "moment_on_the_guest_μB": 0.59, "highest_filled_orbital": {"eV": 3.31, "percent_on_the_guest": 48}, "lowest_empty_orbital": {"eV": 5.23, "percent_on_the_guest": 38}}}}, "DD-RSH-CAM": {"moments_and_shares": "Hirshfeld's and Voronoi's, in our DFT code", "nearest_atoms_of_the_replaced_atom_Å": {"N": [1.73, 1.74, 1.74, 1.75]}, "by_charge": {"+1": {"nearest_atoms_Å": {"N": [1.91, 1.92, 1.92, 1.93]}, "guest_off_its_site_Å": 0.11, "largest_move_of_a_host_atom_Å": 0.25, "the_cell's_moment_μB": 0, "highest_filled_orbital": {"eV": -0.19, "percent_on_the_guest": 0}, "lowest_empty_orbital": {"eV": 5.36, "percent_on_the_guest": 51}}, "0": {"nearest_atoms_Å": {"N": [1.94, 1.97, 1.98, 2.0]}, "guest_off_its_site_Å": 0.16, "largest_move_of_a_host_atom_Å": 0.3, "the_cell's_moment_μB": 1, "moment_on_the_guest_μB": 0.68, "highest_filled_orbital": {"eV": 3.2, "percent_on_the_guest": 56}, "lowest_empty_orbital": {"eV": 6.01, "percent_on_the_guest": 49}}, "-1": {"nearest_atoms_Å": {"N": [1.98, 2.0, 2.02, 2.12, 2.44]}, "guest_off_its_site_Å": 0.3, "largest_move_of_a_host_atom_Å": 0.36, "the_cell's_moment_μB": 2, "moment_on_the_guest_μB": 1.3, "highest_filled_orbital": {"eV": 3.83, "percent_on_the_guest": 54}, "lowest_empty_orbital": {"eV": 7.11, "percent_on_the_guest": 28}}, "-3": {"nearest_atoms_Å": {"N": [1.99, 2.07, 2.09, 2.21]}, "guest_off_its_site_Å": 0.37, "largest_move_of_a_host_atom_Å": 1.12, "the_cell's_moment_μB": 0, "highest_filled_orbital": {"eV": 3.61, "percent_on_the_guest": 41}, "lowest_empty_orbital": {"eV": 6.7, "percent_on_the_guest": 41}}, "-4": {"nearest_atoms_Å": {"N": [1.98, 2.1, 2.18, 2.28]}, "guest_off_its_site_Å": 0.7, "largest_move_of_a_host_atom_Å": 1.7, "the_cell's_moment_μB": 1, "moment_on_the_guest_μB": 0.62, "highest_filled_orbital": {"eV": 3.33, "percent_on_the_guest": 49}, "lowest_empty_orbital": {"eV": 6.3, "percent_on_the_guest": 38}}, "-5": {"nearest_atoms_Å": {"N": [1.96, 2.14, 2.22, 2.36], "Si": [2.4]}, "guest_off_its_site_Å": 0.74, "largest_move_of_a_host_atom_Å": 1.7, "the_cell's_moment_μB": 0, "highest_filled_orbital": {"eV": 4.12, "percent_on_the_guest": 43}, "lowest_empty_orbital": {"eV": 7.25, "percent_on_the_guest": 34}}}}}, "structure": {"host": {"relaxed_in": "r²SCAN", "relaxed_by": "our DFT code", "cell": {"a": 7.753, "c": 5.62}, "sites": [["Si", "6c", 0.082, 0.5124, 0], ["Si", "6c", 0.0863, 0.8328, 0.2922], ["N", "2a", 0, 0, 0.2929], ["N", "2b", "1/3", "2/3", 0.9444], ["N", "6c", 0.0034, 0.6852, 0.0387], ["N", "6c", 0.0456, 0.3902, 0.2727]], "starting_structure": "a calculated one from the Materials Project"}, "defect_in_r²SCAN": {"supercell_vectors_Å": [[3.876, -6.714, 5.62], [-7.753, 0.0, 5.62], [-3.876, -6.714, -5.62]], "the_16_nearest_atoms_from_the_guest_by_charge_Å": {"+1": [["N", -0.41, -1.22, -1.43], ["N", 1.43, 1.26, -0.36], ["N", -1.43, 1.28, 0.28], ["N", 0.14, -0.83, 1.75], ["N", 2.33, -1.18, 0.22], ["Si", 1.62, -1.72, 1.74], ["Si", 2.92, 0.48, 0.03], ["Si", -2.32, 1.66, -1.16], ["Si", -1.05, -0.52, -2.88], ["N", -1.36, 1.18, -2.53], ["Si", 1.1, 2.91, 0.05], ["Si", -1.3, 2.26, 1.72], ["Si", -1.05, -0.48, 2.95], ["Si", -0.36, -2.93, -1.18], ["N", 0.24, 3.03, 1.56], ["N", -1.37, 1.22, 3.09]], "0": [["N", 1.41, 1.3, -0.41], ["N", -0.46, -1.26, -1.46], ["N", 0.05, -0.89, 1.78], ["N", -1.48, 1.32, 0.29], ["N", 2.28, -1.19, 0.23], ["Si", 2.85, 0.48, 0.03], ["Si", 1.54, -1.71, 1.75], ["Si", 1.05, 2.9, 0.05], ["Si", -2.35, 1.64, -1.13], ["Si", -1.12, -0.53, -2.85], ["Si", -1.35, 2.25, 1.71], ["N", -1.44, 1.17, -2.54], ["Si", -0.42, -2.92, -1.19], ["Si", -1.11, -0.49, 2.94], ["N", 0.19, 3.03, 1.57], ["Si", 2.51, -2.26, -1.13]], "-1": [["N", 1.34, 1.43, -0.39], ["N", -0.62, -1.12, -1.55], ["N", 0.0, -0.71, 1.9], ["N", -1.57, 1.42, 0.26], ["N", 2.23, -1.05, 0.23], ["Si", 1.43, -1.56, 1.74], ["Si", 2.76, 0.62, 0.03], ["Si", -0.52, -2.74, -1.19], ["Si", 0.94, 3.01, 0.05], ["Si", -1.24, -0.37, -2.9], ["Si", -2.43, 1.77, -1.13], ["Si", -1.21, -0.33, 2.96], ["Si", -1.45, 2.35, 1.66], ["N", -1.57, 1.31, -2.59], ["Si", 2.41, -2.11, -1.14], ["N", -1.33, -3.27, 0.25]], "-3": [["N", 1.34, 1.33, -0.69], ["N", -1.46, 1.46, -0.11], ["N", -0.52, -1.15, -1.7], ["N", -0.25, -1.74, 1.33], ["Si", -0.98, -0.36, 2.28], ["Si", 1.47, -1.55, 1.36], ["N", 2.36, -1.15, -0.16], ["Si", 2.78, 0.53, -0.29], ["Si", -1.36, 2.3, 1.35], ["Si", 1.01, 2.94, -0.31], ["Si", -0.43, -2.82, -1.57], ["Si", -2.31, 1.76, -1.52], ["Si", -1.08, -0.44, -3.13], ["N", 0.16, 3.16, 1.2], ["N", -1.56, 1.36, 2.75], ["N", -1.39, 1.25, -2.91]], "-4": [["N", 0.99, -0.8, -1.51], ["N", 1.37, 1.58, 0.12], ["N", 0.13, -0.34, 2.16], ["N", -1.48, 1.58, 0.67], ["Si", -0.45, -2.39, -0.53], ["Si", -1.2, -0.11, -2.22], ["N", 2.42, -0.88, 0.76], ["Si", 1.47, -1.33, 2.15], ["Si", 2.81, 0.8, 0.52], ["Si", 2.33, -1.85, -0.75], ["Si", -2.43, 1.97, -0.65], ["N", -1.72, 1.6, -2.18], ["Si", 0.99, 3.14, 0.54], ["N", 1.16, -3.15, -0.63], ["Si", -1.0, -0.1, 3.33], ["Si", -1.37, 2.5, 2.09]]}}}, "notes": {"on all the methods": ["Charges from +1 to −5 were calculated, in a supercell of 84 atoms whose images lie 9.6 Å apart. There, at one mean-value k-point, away from Γ, VASP relaxed 148 defect structures with PBEsol, and then, with r²SCAN, the best at each charge that the defect held. A relaxation stops, often at its first step in the second functional, once it is predicted to gain under 4 meV more in the first or 8 meV in the second (16 after its first step), and that gain is counted. One that runs out of steps may have up to 50 meV left. The size correction (after Kumagai and Oba) uses a static permittivity of 7.6 to 7.8 by axis. Of the structures in PBEsol, 48 began from random distortions on the reported site, at charges of +1, 0, −1, −2, −3 and −4. Where PBEsol left other forms near the best there, the lowest few were relaxed in r²SCAN too. Last, two in PBEsol began from the best structure of a nearby charge. That stage, with its finds carried to nearby charges, lowered the first supercell's own state by 0.50 eV at −4 and 0.87 eV at −5. Each of two sites of Si had its own search through the charges. The numbers here are for the site Si1, on which the defect costs least in r²SCAN, to within 0.05 eV, at a charge of 0.", "The levels on the other site are only for information, and are from r²SCAN's energies in the first supercell, counted from HSE06's valence-band top. On Si2 it costs 0.45 eV more in mid-gap, and has (+1/0) at 3.72 eV; (0/−1) at 4.74 eV; (−1/−2) at 5.15 eV; (−2/−3) at 5.32 eV; (−3/−4) at 5.76 eV; (−4/−5) at 6.13 eV.", "Only the nearest neighbours are listed, so longer bonds may be left out.", "An element's sites are numbered in the order in which the structure lists them.", "Every value leaves out spin–orbit coupling, which in r²SCAN hardly changes the host's gap. It is strong in the 5d shell of Ta, so any level or spin that involves that shell is less sure.", "The host was relaxed with its symmetry kept. On a coarser k-mesh that both codes took, VASP's gap with the supercell's PAW files differs from our DFT code's in HSE06 by +0.006 eV (+0.1%), and in DD-RSH-CAM by +0.043 eV (+0.6%). The conduction-band bottom is set by our DFT code's gap, so depths below it from VASP's cells would change by as much against VASP's own.", "DD-RSH-CAM's share of exact exchange comes from the electronic permittivity in r²SCAN, and wasn't made self-consistent. Fitted to the screening in the random-phase approximation on r²SCAN's bands, its inverse range is 1.46 Å⁻¹.", "The search can still miss a lower structure. In 91 settled defects of a random sample, twelve further random starting structures at each charge that they held lowered the least energy at some Fermi level by over 0.1 eV in 11, in r²SCAN's first supercell. The median of those falls was 0.4 eV (17% of the gap), and the largest 1.9 eV. Counting unstable charges too, 27 of 424 states fell by over 0.1 eV. This record's values include no such further random structures.", "To scale any error here, 0.1 eV is 1.6% of this crystal's gap in HSE06. The tests and other runs of ours that the methods' notes cite mostly used earlier builds of the programs."], "on r²SCAN": ["Aligned by the mean electrostatic potential, HSE06's valence-band top lies 0.71 eV below r²SCAN's, and its conduction-band bottom 0.09 eV above r²SCAN's, whose gap is 5.33 eV with the supercell's settings. Unless it is said below, a deep level stays put while those edges move, so its depth changes by that edge's shift.", "With r²SCAN, VASP also relaxed the states that are stable or nearly so in a larger supercell, of 168 atoms whose images lie 13.4 Å apart, and corrected them likewise. That changed their energies by −0.01 eV at +1, −0.04 eV at 0, −0.06 eV at −1, +0.09 eV at −2, +0.04 eV at −3 and +0.01 eV at −4. The results include those changes, while the structures and the relaxation that follows a capture are the first cell's. Any other charge takes the change of the nearest one that was repeated. Counting from the valence-band top, the first cell alone gave (+1/0) at 3.62 eV; (0/−1) at 4.59 eV; (−1/−2) at 5.31 eV; (−2/−3) at 5.38 eV; (−3/−4) at 5.99 eV.", "The level (−1/−3) takes more than one electron at once, but there the charge −2 lies 0.06 eV higher, so near that a negative U isn't shown.", "At a charge of +1, it has 4 N at 1.93 Å, where Si had 4 N at 1.74 Å. At a charge of 0, with one unpaired electron and 86% of the atoms' spin on one Ta, it has 4 N at 1.96 to 2.01 Å, where Si had 4 N at 1.74 Å. At a charge of −1, with two unpaired electrons and 86% of the atoms' spin on one Ta, it has 4 N at 2.00 to 2.13 Å, where Si had 4 N at 1.74 Å, and lies 0.3 Å off the site. At a charge of −3, it has 4 N at 2.01 to 2.20 Å, where Si had 4 N at 1.74 Å, and lies 0.4 Å off the site, and one N atom has moved 1.1 Å away from the defect's site. At a charge of −4, with one unpaired electron and 76% of the atoms' spin on one Ta, it has 4 N at 1.98 to 2.27 Å, where Si had 4 N at 1.74 Å, and lies 0.7 Å off the site, and one N atom has moved 1.7 Å off its site.", "Of that relaxation, 0.24 eV is the correction for the cell's size, mostly for the ions' polarisation beyond it. The motion and its forces are only those within the cell. That makes the band 0.66 eV wide at half its height in the cold, and 0.67 eV at 300 K. The two states' parabolas cross 2.9 eV up, which is the classical barrier to capture without light. Any error in HSE06's gap passes into these energies. Stiff modes rule the phonons' mean energy, so the Huang–Rhys factor is a lower bound. This isn't the light of a transition within Ta's own d or f shells, which wasn't calculated. The hole is taken from its band's edge, though by this method it first traps itself in this crystal, by perhaps 0.29 eV, which would lower the zero-phonon line by as much. In our tests of an earlier version of this method in GaN, emission peaks were 0.15 to 0.9 eV too low, or 4 to 26% of its gap.", "Where Ta has a partly filled d or f shell, its levels are less sure, since r²SCAN misplaces such a shell. That near the conduction-band bottom, and at so high a charge, (−3/−4) may not lie in the gap at all, given the error of the correction for the cell's size.", "N₂ is taken as no richer than at 1000 K and 1 bar, and all else is at 0 K. With the Fermi level less than 0.73 eV above the valence-band top, or less than 0.08 eV below the conduction-band bottom, its energy is below zero, so it would form until it had pushed the Fermi level back.", "The size correction reaches 5.4 eV in the first supercell, so the energy at a charge of −3, −4 and −5 is less sure. By this method, the last electron at a charge of −4 is bound hardly more deeply, if at all, than one that traps itself in the perfect crystal, which gains 0.35 eV with its self-interaction avoided. So it may belong or pass to the host, and that charge may not be stable. HSE06 often makes so wide a gap too narrow, by a few tenths of an eV or, in the widest, by over 2 eV, so levels may lie further from one edge or both than is given, and one just inside the true gap may be missed. The edges' error also passes into the formation energies of charged states, and of those with a shallow or localised carrier.", "The chemical potentials rest on energies at 0 K in r²SCAN, by our DFT code, of the elements, the host and any competing phases, each relaxed within its symmetry and searched for lower magnetic states in small cells. Those phases were picked from lists of known and predicted crystals by earlier calculations and learned potentials' estimates, so one may have been missed. Unmeasured cells that seem to be only the host with a little of the guest weren't counted."], "on HSE06": ["Our DFT code then relaxed the perfect cell and eight of the defect's structures in HSE06, on the same lattice. The perfect cell's atoms moved by up to 0.01 Å, which gained 0.01 eV, and the defect's structures were given the same moves beforehand. The valence-band top and the gap of 6.13 eV are HSE06's by our DFT code for the crystal's own cell, whose atoms were relaxed likewise, but on a k-mesh and with its symmetry kept. That hardly changed the gap.", "At each structure's end our DFT code searched for a lower electronic state, with the net spin free. The atoms were held in that search, so it can miss a state that is lower only once they have moved. For the states that count it found none more than 0.03 eV lower.", "With r²SCAN, VASP also relaxed the states that are stable or nearly so in a larger supercell, of 168 atoms whose images lie 13.4 Å apart, and corrected them likewise. That changed their energies by −0.01 eV at +1, −0.04 eV at 0, −0.06 eV at −1, +0.09 eV at −2, +0.04 eV at −3 and +0.01 eV at −4. HSE06 wasn't run in that cell, and its energies at those charges are given the same changes. Any other charge takes the change of the nearest one that was repeated.", "As the Fermi level rises through the gap, the defect's charge goes from +1 to 0, then −1, then −3, then −4. (+1/0) lies 3.45 eV above the valence-band top and 2.69 eV below the conduction-band bottom. (0/−1) lies 4.46 eV above the valence-band top and 1.67 eV below the conduction-band bottom. (−1/−3) lies 5.31 eV above the valence-band top and 0.82 eV below the conduction-band bottom. It takes more than one electron at once (negative U), and there the charge −2 lies 0.11 eV higher. (−3/−4) lies 5.82 eV above the valence-band top and 0.31 eV below the conduction-band bottom.", "At a charge of +1, it has 4 N at 1.92 Å, where Si had 4 N at 1.74 Å. At a charge of 0, with one unpaired electron and 66% of the atoms' spin on one Ta, it has 4 N at 1.94 to 1.99 Å, where Si had 4 N at 1.74 Å. At a charge of −1, with two unpaired electrons and 63% of the atoms' spin on one Ta, it has 4 N at 1.98 to 2.12 Å, where Si had 4 N at 1.74 Å, and lies 0.3 Å off the site. At a charge of −3, it has 4 N at 1.99 to 2.21 Å, where Si had 4 N at 1.74 Å, and lies 0.4 Å off the site, and one N atom has moved 1.1 Å away from the defect's site. At a charge of −4, with one unpaired electron and 58% of the atoms' spin on one Ta, it has 4 N at 1.97 to 2.25 Å, where Si had 4 N at 1.74 Å, and lies 0.7 Å off the site, and one N atom has moved 1.7 Å off its site.", "The defect's own relaxation in HSE06 gained 0.02 eV at +1, 0.02 eV at 0, 0.03 eV at −1, 0.01 eV at −2, 0.02 eV at −3, 0.02 eV at −4 and 0.02 eV at −5.", "At a charge of 0 the defect can capture a hole from the valence-band top, which frees 3.45 eV. The atoms then move, by 1.1 amu^½ Å in mass-weighted distance, and give 0.67 eV to phonons, so the emission peaks at 2.78 eV. Of that relaxation, 0.24 eV is the correction for the cell's size, mostly for the ions' polarisation beyond it. The motion and its forces are only those within the cell. By the forces that set off that motion, the phonons' mean energy is 112 meV, and so the Huang–Rhys factor is 5.9. That makes the band 0.64 eV wide at half its height in the cold, and 0.65 eV at 300 K. The two states' parabolas cross 2.9 eV up, which is the classical barrier to capture without light. Any error in HSE06's gap passes into these energies. Stiff modes rule the phonons' mean energy, so the Huang–Rhys factor is a lower bound. This isn't the light of a transition within Ta's own d or f shells, which wasn't calculated. This hybrid's light, as it's calculated here, wasn't checked against measurement.", "Where Ta has a partly filled d or f shell, its levels are less sure, since its starting structures and spins come from semilocal functionals, and a hybrid too can misplace such a shell.", "In the study in r²SCAN, the last electron at a charge of −4 is bound hardly more deeply, if at all, than one that traps itself in the perfect crystal, which gains 0.35 eV with its self-interaction avoided. So it may belong or pass to the host, and that charge may not be stable. HSE06 often makes so wide a gap too narrow, by a few tenths of an eV or, in the widest, by over 2 eV, so levels may lie further from one edge or both than is given, and one just inside the true gap may be missed."], "on DD-RSH-CAM": ["Our DFT code then relaxed the perfect cell and eight of the defect's structures in DD-RSH-CAM, on the same lattice. The perfect cell's atoms moved by up to 0.02 Å, which gained 0.04 eV, and the defect's structures were given the same moves beforehand. The valence-band top and the gap of 7.26 eV are DD-RSH-CAM's by our DFT code for the crystal's own cell, whose atoms were relaxed likewise, but on a k-mesh and with its symmetry kept. That widened the gap by 0.02 eV. DD-RSH-CAM's share of exact exchange falls from 100% at short range to 25% at long range, which is the inverse of the crystal's electronic permittivity, and is half way between at 0.3 Å.", "At each structure's end our DFT code searched for a lower electronic state, with the net spin free. The atoms were held in that search, so it can miss a state that is lower only once they have moved. For the states that count it found none more than 0.03 eV lower.", "With r²SCAN, VASP also relaxed the states that are stable or nearly so in a larger supercell, of 168 atoms whose images lie 13.4 Å apart, and corrected them likewise. That changed their energies by −0.01 eV at +1, −0.04 eV at 0, −0.06 eV at −1, +0.09 eV at −2, +0.04 eV at −3 and +0.01 eV at −4. DD-RSH-CAM wasn't run in that cell, and its energies at those charges are given the same changes. Any other charge takes the change of the nearest one that was repeated.", "As the Fermi level rises through the gap, the defect's charge goes from +1 to 0, then −1, then −3, then −4, then −5. (+1/0) lies 4.02 eV above the valence-band top and 3.24 eV below the conduction-band bottom. (0/−1) lies 5.09 eV above the valence-band top and 2.17 eV below the conduction-band bottom. (−1/−3) lies 6.14 eV above the valence-band top and 1.12 eV below the conduction-band bottom. It takes more than one electron at once (negative U), and there the charge −2 lies 0.17 eV higher. (−3/−4) lies 6.58 eV above the valence-band top and 0.68 eV below the conduction-band bottom. (−4/−5) lies 7.17 eV above the valence-band top and 0.09 eV below the conduction-band bottom.", "That puts (+1/0) 2.54 eV, (0/−1) 1.56 eV, (−1/−3) 0.73 eV and (−3/−4) 0.17 eV below HSE06's conduction-band bottom.", "At a charge of +1, it has 4 N at 1.92 Å, where Si had 4 N at 1.74 Å. At a charge of 0, with one unpaired electron and 69% of the atoms' spin on one Ta, it has 4 N at 1.94 to 2.00 Å, where Si had 4 N at 1.74 Å. At a charge of −1, with two unpaired electrons and 65% of the atoms' spin on one Ta, it has 4 N at 1.98 to 2.12 Å, where Si had 4 N at 1.74 Å, and lies 0.3 Å off the site. At a charge of −3, it has 4 N at 1.99 to 2.21 Å, where Si had 4 N at 1.74 Å, and lies 0.4 Å off the site, and one N atom has moved 1.1 Å away from the defect's site. At a charge of −4, with one unpaired electron and 60% of the atoms' spin on one Ta, it has 4 N at 1.98 to 2.28 Å, where Si had 4 N at 1.74 Å, and lies 0.7 Å off the site, and one N atom has moved 1.7 Å off its site.", "The defect's own relaxation in DD-RSH-CAM gained 0.02 eV at +1, 0.03 eV at 0, 0.03 eV at −1, 0.02 eV at −2, 0.04 eV at −3, 0.03 eV at −4 and 0.05 eV at −5.", "At a charge of 0 the defect can capture a hole from the valence-band top, which frees 4.02 eV. The atoms then move, by 1.1 amu^½ Å in mass-weighted distance, and give 0.70 eV to phonons, so the emission peaks at 3.32 eV. Of that relaxation, 0.25 eV is the correction for the cell's size, mostly for the ions' polarisation beyond it. The motion and its forces are only those within the cell. By the forces that set off that motion, the phonons' mean energy is 114 meV, and so the Huang–Rhys factor is 6.1. That makes the band 0.66 eV wide at half its height in the cold, and 0.67 eV at 300 K. The two states' parabolas cross 4.0 eV up, which is the classical barrier to capture without light. Any error in DD-RSH-CAM's gap passes into these energies. Stiff modes rule the phonons' mean energy, so the Huang–Rhys factor is a lower bound. This isn't the light of a transition within Ta's own d or f shells, which wasn't calculated. This hybrid's light, as it's calculated here, wasn't checked against measurement.", "Where Ta has a partly filled d or f shell, its levels are less sure, since its starting structures and spins come from semilocal functionals, and a hybrid too can misplace such a shell. That near the conduction-band bottom, and at so high a charge, (−4/−5) may not lie in the gap at all, given the error of the correction for the cell's size. At a charge of −5 the correction for the cell's size is 5.0 eV. It takes the charge as a point, and hasn't been tested here at so high a charge, so what rests on that state is less sure than usual.", "In the study in r²SCAN, the last electron at a charge of −4 and −5 is bound hardly more deeply, if at all, than one that traps itself in the perfect crystal, which gains 0.35 eV with its self-interaction avoided. So it may belong or pass to the host, and those charges may not be stable."]}, "run_times": ["HSE06 single point, with a search for lower states, in our DFT code, 2 runs (84 atoms): 145 to 182 s each on 8 vCPUs (AMD EPYC, Intel Xeon).", "HSE06 relaxation, with a search for lower states, in our DFT code, 9 runs (84 atoms): 106 to 1,263 s each on 8 vCPUs (AMD EPYC, Intel Xeon).", "HSE06 band edges of the host in our DFT code (28 atoms): 16 s on 16 vCPUs (AMD EPYC).", "HSE06 relaxation of the host's own cell in our DFT code (28 atoms): 45 s on 8 vCPUs (AMD EPYC).", "HSE06 band edges of the host in our DFT code (28 atoms): 135 s on 8 vCPUs (Intel Xeon).", "DD-RSH-CAM single point, with a search for lower states, in our DFT code, 2 runs (84 atoms): 237 to 263 s each on 8 vCPUs (AMD EPYC, Intel Xeon).", "DD-RSH-CAM relaxation, with a search for lower states, in our DFT code, 9 runs (84 atoms): 117 to 2,533 s each on 8 vCPUs (AMD EPYC, Intel Xeon).", "DD-RSH-CAM band edges of the host in our DFT code (28 atoms): 34 s on 16 vCPUs (AMD EPYC).", "DD-RSH-CAM relaxation of the host's own cell in our DFT code (28 atoms): 90 s on 8 vCPUs (AMD EPYC).", "DD-RSH-CAM band edges of the host in our DFT code (28 atoms): 92 s on 8 vCPUs (AMD EPYC).", "HSE06 single point of a reference in our DFT code, 2 runs (1 to 2 atoms): 13 to 34 s each on 8 vCPUs (AMD EPYC).", "r²SCAN single point, with a search for lower states, in our DFT code, 6 runs (84 atoms): 33 to 206 s each on 8 vCPUs (AMD EPYC, Intel Xeon).", "r²SCAN single point of a reference in our DFT code, 2 runs (1 to 2 atoms): 3 to 5 s each on 8 vCPUs (AMD EPYC).", "G₀W₀ of the host in our DFT code (28 atoms): 11 s on 16 vCPUs (AMD EPYC).", "G₀W₀ of a doped supercell in our DFT code, 2 runs (84 atoms): 79 to 80 s each on 16 vCPUs (Intel Xeon)."]}